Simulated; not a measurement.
{"formula": "PaCo2Ir", "space_group": "P4/mmm", "property": "plasma frequency and Fermi velocity", "method": {"name": "r²SCAN", "program": "The DFT code and BoltzTraP2 26.3.1", "known_error": "In our tests on 28 metals, its plasma frequencies missed the measured ones by 13% in the median and were mostly too high, most of all in the magnets Fe and FeSn, at 1.7 and 2.6 times the measured."}, "notes": ["BoltzTraP2 interpolated the bands from 308 irreducible k-points. The sums over the Fermi surface are at 300 K, without spin–orbit coupling. The plasma frequency is Drude's, unscreened. All electrons are taken to have one mean free path λ, which isn't calculated. Correlations that make electrons heavier are left out.", "In reality an actinide's 5f bands are much changed by spin–orbit coupling and by correlation, which are left out, so these figures are only a rough guide wherever those bands reach the Fermi level.", "These are the figures of the magnetic order that is given, and can change much with that order.", "The remaining notes are on the crystal's structure and ground state.", "Few compounds of Pa have been made, so a missing competing phase is likelier than usual.", "r²SCAN puts the magnetic metals Cr, Fe and Co too low in energy beside many of their compounds, so one that has been made can seem unstable, most of all where that element is among its competing phases.", "A partly filled 5f shell has several states in r²SCAN, and a calculation can end in one that is up to 0.1 eV per atom above the lowest, with another gap and another ranking of the magnetic orders. In our tests, r²SCAN's volumes for metals with moments on uranium, plutonium or americium ran from 6% too small to 15% too large.", "The ground state's moments on protactinium are the spins alone, without the orbital moments that spin–orbit coupling brings. The real moments on protactinium, and their order, may be quite different, and in many such metals they vanish.", "DFT can miss strong correlation in the 5f bands of protactinium, so the real states at the Fermi level may be quite different.", "r²SCAN can give a metal moments that are too large, or that the real one lacks, and can choose the wrong order."], "structure": {"cell": {"a": 3.935, "c": 3.861}, "sites": [["Pa", "1a", 0, 0, 0], ["Co", "2e", 0, 0.5, 0.5], ["Ir", "1c", 0.5, 0.5, 0]], "relaxed_in": "r²SCAN", "starting_structure": "a calculated one from the Open Quantum Materials Database"}, "values": {"plasma_frequency_eV": 5.06, "rms_fermi_velocity_1e5_m_per_s": 5.3, "resistivity_times_mean_free_path_1e-16_ohm_m2": 11.6, "lowest_plasma_frequency_eV": 5.0, "highest_plasma_frequency_eV": 5.1, "resistivity_times_mean_free_path_along_best_axis_1e-16_ohm_m2": 11.2, "resistivity_times_mean_free_path_along_worst_axis_1e-16_ohm_m2": 12.4, "spin_polarisation_of_current_percent": -26}, "ground_state": {"method": "r²SCAN", "program": "dft", "energy_above_hull_meV_per_atom": 77, "magnetic_order": "ferromagnetic"}, "notes_on_the_results": {"notes": ["The plasma frequency is 5.10 eV in the ab plane and 5.00 along c, with a root mean square of 5.06.", "The resistivity times λ is 11.2 × 10⁻¹⁶ Ω m² in the ab plane and 12.4 along c, with a harmonic mean of 11.6.", "The mean plasma frequency is 3.07 eV for the majority spin and 4.02 eV for the minority spin, which add in squares. In these sums the two spins have 0.08 and 0.44 states per eV and atom, with root-mean-square velocities of 8.28 and 4.57 × 10⁵ m/s. With one relaxation time, the current's spin polarisation is 26%, in favour of the minority spin."]}, "run_times": {"this_property": ["r²SCAN single point with band energies, 3 runs (4 atoms, 3,528 k-points, spin-polarised): from 10 s (bands at 128 k-points) to 26 s (bands at 308 k-points) on 16 vCPUs (Intel Xeon), summing to 50 s.", "BoltzTraP2, band interpolation and Boltzmann transport, 2 runs (4 atoms, 10 bands): 17 s (128 irreducible k-points) and 23 s (308 irreducible k-points) on 4 vCPUs (AMD EPYC).", "Together these used 16 vCPU-minutes."]}}